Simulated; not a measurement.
{"property": "how strain changes a hop's barrier", "host": "θ-Al2O3", "formula": "Al2O3", "defect": "an interstitial Fe", "symbol": "Fe_i", "method": "Plane-wave PAW DFT, in a supercell of 190 sites with one k-point away from Γ, Gaussian smearing of 0.01 eV and no symmetry, at 0 K and without vibrations, dispersion or spin–orbit coupling. The starts are the lowest form and the highest saddle of the lowest path for long-range travel that a search with elastic bands had found in r²SCAN, without strain and with an older build. r²SCAN relaxed the atoms to 0.005 eV/Å without strain, and to 0.01 at each strain of the series. The saddle, to twice those forces, came from a minimum-mode search that tested its curvature and order once but not its ends, and was mostly followed by relaxations across that mode and our own Newton steps along it. HSE06 and PBEsol each moved the atoms again, without strain. Each method has its own lattice and elastic constants, and its cutoff's middle is 570 eV in r²SCAN, 510 eV in HSE06 and 510 eV in PBEsol. Each relaxed cell was searched for lower electronic states, with an open shell's net spin held. A strained one starts from the unstrained structure and magnetic order, so another form may come lower under strain. Dipoles come from the stress less the perfect supercell's, averaged over the defect's own symmetry. Charged formation energies have Kumagai and Oba's correction, with r²SCAN's static permittivity and its slope in the strain. Their dipoles take the band edge's own slope, in place of the program's estimated offset. A barrier is a plain difference of energies.", "known_error": "This kind missed its check against measurements. The main methods missed five measured migration volumes, all small, by 93% of their mean size on average. Only one was in a host with a gap, germanium, where r²SCAN has the right sign but over twice the size. No saddle's anisotropy was checked. A migration volume can depend on the supercell's size, mostly in oxides and Ge. In r²SCAN a larger supercell changed 13 of 77 migration volumes by over 10% and 0.5 Å³, with a median of 19% among those. Ten of them were among the 32 in oxides, and two among the five in Ge.", "definitions": "Strain and stress are positive in tension. The conventional cell's a lies along x and its b in the plane of x and y, and tensors are listed as xx, yy, zz, yz, xz and xy. The elastic dipole is minus the formation energy's slope in the strain, with the atoms' chemical potentials fixed. The relaxation volume is that energy's slope in the pressure, where 1 Å³ is 6.24 meV/GPa. It's the crystal's change of volume at a fixed number of sites. An atom's listed neighbours are only its nearest, and may leave out bonds that are over about a tenth longer. A charged defect's values depend on where its electrons go, and have the Fermi level tied to the valence band's top unless they name the conduction band. Where a strain splits either edge, dipoles and slopes take its mean. The barrier is the saddle's energy over the lowest form's, which needn't lie beside it, and leaves out the defect's formation. The migration dipole is the saddle's less the mean over the lowest form's orientations, and a positive migration volume means that pressure raises the barrier. Under biaxial strain the crystal is a film on the named plane with a free face, and under uniaxial stress a bar along the named direction with free sides, both by linear elasticity.", "notes": ["This charge needn't be the stable one at a given Fermi level.", "Without strain, one such path runs only along one line, or any equivalent one, and the search found none as low that spreads further.", "All the methods share a supercell and k-point that needn't have the host's symmetry. Where an unpaired electron has nearly equal orbitals to choose from, that can pick one or turn the dipole."], "host_crystal": {"space_group": "C2/m", "a_b_c_Å": {"r²SCAN": [11.809, 2.91, 5.621], "HSE06": [11.802, 2.908, 5.615], "PBEsol": [11.814, 2.919, 5.635]}, "β_in_r²SCAN_degrees": 104.1, "volume_per_atom_Å3": {"r²SCAN": 9.37, "HSE06": 9.35, "PBEsol": 9.42}, "bulk_modulus_GPa": {"r²SCAN": 203, "HSE06": 203, "PBEsol": 190}, "elastic_constants_in_r²SCAN_GPa": {"C11": 298, "C12": 123, "C13": 147, "C15": -30, "C22": 428, "C23": 71, "C25": 16, "C33": 444, "C35": 17, "C44": 83, "C46": 23, "C55": 113, "C66": 133}, "band_gap_eV": {"r²SCAN": 5.57, "HSE06": 6.6, "PBEsol": 4.55}, "gap_under_pressure_meV_per_GPa": {"r²SCAN": 44.9, "HSE06": 45.4, "PBEsol": 44.9}}, "lowest_form": {"charge": 1, "net_spin_μB": 3, "structure_in_r²SCAN": {"point_group_within_0.04_Å": "m", "in_words": "One Fe lies between the sites, with 1 O at 1.82 Å, 2 O at 1.97 Å, 1 Al at 2.28 Å and 3 Al at 2.46 to 2.47 Å. The host's other largest moves are O by 0.37 Å. The largest moments, in μB, are 2.66 on Fe.", "nearest_atoms_Å": ["Fe 0.00 0.00 0.00", "O -1.69 0.00 0.66", "O 1.22 1.44 -0.57", "O 1.23 -1.44 -0.57", "Al -1.92 0.00 -1.22", "Al 1.56 1.46 1.22", "Al 1.57 -1.46 1.22", "Al 1.59 0.00 -1.89"]}, "Bader_charges_and_volumes_in_r²SCAN": "Fe +0.58 e and 11.5 Å³; the perfect host's Al +2.59 e and 3.3 Å³; the perfect host's O -1.73 e and 13.4 Å³", "elastic_dipole_eV": {"r²SCAN": [20.7, 10.1, 15.7, 0.0, -0.9, 0.0], "HSE06": [20.8, 10.6, 14.4, 0.0, -0.5, 0.0], "PBEsol": [18.7, 8.9, 15.5, 0.0, -0.3, 0.0]}, "relaxation_volume_Å3": {"r²SCAN": 12.7, "HSE06": 12.6, "PBEsol": 12.6}, "relaxation_volume_with_the_Fermi_level_at_the_conduction_band_Å3": {"r²SCAN": 19.8, "HSE06": 19.9, "PBEsol": 19.7}}, "saddle": {"charge": 1, "net_spin_μB": 3, "structure_in_r²SCAN": {"point_group_within_0.04_Å": "-1", "in_words": "One Fe lies between the sites, with 2 O at 1.82 Å, 2 Al at 2.31 Å and 2 Al at 2.62 Å. The host's other largest moves are O by 0.33 Å and O by 0.33 Å. The largest moments, in μB, are 2.66 on Fe.", "nearest_atoms_Å": ["Fe 0.00 0.00 0.00", "O -1.53 -0.78 0.61", "O 1.53 0.78 -0.61", "Al -1.78 -0.75 -1.25", "Al 1.78 0.75 1.25", "Al 1.68 -0.75 -1.87", "Al -1.68 0.75 1.87"]}, "Bader_charges_and_volumes_in_r²SCAN": "Fe +0.58 e and 11.4 Å³", "elastic_dipole_eV": {"r²SCAN": [21.3, 9.2, 16.7, 0.2, -0.7, 4.5], "HSE06": [21.5, 9.5, 15.0, 0.0, -0.4, 4.6], "PBEsol": [18.8, 8.2, 17.0, 0.2, -0.1, 4.1]}, "relaxation_volume_Å3": {"r²SCAN": 12.8, "HSE06": 12.7, "PBEsol": 12.8}, "relaxation_volume_with_the_Fermi_level_at_the_conduction_band_Å3": {"r²SCAN": 20.0, "HSE06": 20.0, "PBEsol": 20.0}}, "hop": {"largest_moves_between_its_ends": "Fe by (0.2, -1.4, -0.1) Å", "barrier_eV": {"r²SCAN": 0.25, "HSE06": 0.24, "PBEsol": 0.23}, "migration_dipole_eV": {"r²SCAN": [0.6, -0.9, 1.0, 0.2, 0.2, 4.5], "HSE06": [0.7, -1.1, 0.6, 0.0, 0.2, 4.6], "PBEsol": [0.2, -0.6, 1.4, 0.2, 0.2, 4.1]}, "migration_volume_Å3": {"r²SCAN": 0.2, "HSE06": 0.1, "PBEsol": 0.2}, "slopes_of_the_barrier": {"meV_per_%_of_biaxial_strain": {"(0 0 1)": {"r²SCAN": 8, "HSE06": 7, "PBEsol": 12}}, "meV_per_%_of_strain_under_uniaxial_stress": {"[1 0 0]": {"r²SCAN": -6, "HSE06": -8, "PBEsol": 1}}}, "classical_rates_with_an_assumed_prefactor_of_1e13_per_s": {"at_400_°C": {"log10_of_hops_per_s": {"r²SCAN": 11.1, "HSE06": 11.2, "PBEsol": 11.3}, "factor_at_1_GPa_of_pressure": {"r²SCAN": 0.98, "HSE06": 0.99, "PBEsol": 0.98}, "range_of_the_methods_in_decades": 0.1}}}, "agreement_of_the_methods": "Each of the defect's volumes and slopes has 3 methods. Of the 5 that aren't close to zero, they agree on every sign, and their range is a median 1% of the largest size.", "series_in_r²SCAN": {"hydrostatic_pressure": {"volume_change_%": [-1.5, 0.0, 1.5], "pressure_GPa": [3.14, 0.0, -2.97], "lowest_form": {"mean_distance_from_Fe_to_its_3_nearest_O_Å": [1.915, 1.922, 1.929]}, "saddle": {"mean_distance_from_Fe_to_its_2_nearest_O_Å": [1.82, 1.823, 1.827]}, "barrier_eV": [0.252, 0.249, 0.245]}, "biaxial_strain_on_(0 0 1)": {"strain_%": [-2.0, -1.0, 0.0, 1.0, 2.0], "stress_GPa": [-8.51, -4.3, 0.0, 4.27, 8.45], "volume_change_per_unit_strain": 1.5, "lowest_form": {"mean_distance_from_Fe_to_its_3_nearest_O_Å": [1.894, 1.908, 1.922, 1.937, 1.952]}, "saddle": {"mean_distance_from_Fe_to_its_2_nearest_O_Å": [1.796, 1.809, 1.823, 1.838, 1.853]}, "barrier_eV": [0.225, 0.239, 0.249, 0.254, 0.253]}, "uniaxial_stress_along_[1 0 0]": {"strain_%": [-1.0, 0.0, 1.0], "stress_GPa": [-2.09, 0.0, 2.14], "volume_change_per_unit_strain": 0.45, "lowest_form": {"mean_distance_from_Fe_to_its_3_nearest_O_Å": [1.918, 1.922, 1.927]}, "saddle": {"mean_distance_from_Fe_to_its_2_nearest_O_Å": [1.816, 1.823, 1.831]}, "barrier_eV": [0.255, 0.249, 0.243]}}, "run_times": ["r²SCAN relaxation and search for lower states of the perfect supercell, in the DFT code (190 atoms): 121 s on 8 vCPUs (AMD EPYC).", "r²SCAN relaxation and search for lower states, in the DFT code (191 atoms): 256 s on 8 vCPUs (AMD EPYC 9755).", "r²SCAN relaxations and searches for lower states under strain of the perfect supercell, in the DFT code, 3 runs (190 atoms): 175 to 450 s each on 8 vCPUs (AMD EPYC).", "r²SCAN relaxations and searches for lower states under strain, in the DFT code (191 atoms): 1,890 s on 8 vCPUs (AMD EPYC 9755).", "r²SCAN saddle search and search for lower states, in the DFT code (191 atoms): 1,655 s on 8 vCPUs (AMD EPYC 9755).", "r²SCAN saddle searches and searches for lower states under strain, in the DFT code (191 atoms): 2,570 s on 8 vCPUs (AMD EPYC 9755).", "HSE06 relaxation and search for lower states of the perfect supercell, in the DFT code (190 atoms): 25 s on one H200.", "HSE06 relaxation and search for lower states, in the DFT code (191 atoms): 29 s on one H100.", "HSE06 saddle search and search for lower states, in the DFT code (191 atoms): 30 s on one H100.", "PBEsol relaxation and search for lower states of the perfect supercell, in the DFT code (190 atoms): 55 s on 8 vCPUs (AMD EPYC).", "PBEsol relaxation and search for lower states, in the DFT code (191 atoms): 187 s on 8 vCPUs (AMD EPYC 9755).", "PBEsol saddle search and search for lower states, in the DFT code (191 atoms): 187 s on 8 vCPUs (AMD EPYC 9755)."]}